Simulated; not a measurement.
{"formula": "CdGaSbS", "space_group": "R3m", "property": "self-trapping of a carrier as a small polaron", "of": {"carrier": "electron"}, "method": {"name": "r²SCAN+rVV10 supercell at one k-point, searched from several distortions in PBEsol, with the carrier's self-interaction avoided by taking its energy from an orbital of the distorted, neutral cell and its forces from a run with a twentieth of it", "program": "VASP 6.6.1, with our DFT code for the permittivities", "known_error": "In 34 cases in oxides and halides, of which only three were free holes, it agreed with measurement on whether a carrier traps itself."}, "notes": ["A starting distortion around a single atom was calculated for Ga and Cd, and for no other element.", "The values leave out spin–orbit coupling.", "The remaining notes are on the crystal's structure and ground state.", "Without spin–orbit coupling, a narrow gap in r²SCAN+rVV10 of a compound of Sb, Te, Hg or Tl can be too wide as well as too narrow.", "With spin–orbit coupling a gap in r²SCAN+rVV10 is usually too narrow, so it needn't be nearer the real one than the gap without."], "structure": {"cell": {"a": 4.239, "c": 20.65}, "sites": [["Cd", "3a", 0, 0, 0], ["Ga", "3a", 0, 0, 0.489], ["Sb", "3a", 0, 0, 0.8655], ["S", "3a", 0, 0, 0.3762]], "relaxed_in": "r²SCAN+rVV10", "starting_structure": "a calculated one, made by putting other elements into a structure from the Materials Project or the Crystallography Open Database and relaxing it with the learned potential PET-OMat"}, "values": {"trapping_energy_eV": 0.0}, "ground_state": {"method": "r²SCAN+rVV10", "program": "our DFT code", "energy_above_hull_meV_per_atom": 14, "magnetic_order": "none"}, "repeats": [{"of": "the study of self-trapping", "report": ["Self-trapping wasn't repeated, since no localised state was found."]}], "notes_on_the_results": {"notes": ["The supercell has 48 atoms, and its images lie 11.2 Å apart. In that cell, at one mean-value k-point, away from Γ, VASP relaxed three starting distortions with PBEsol, in which none bound the electron, and then the likeliest of them with r²SCAN+rVV10. In r²SCAN+rVV10, at that k-point, the undistorted cell's lowest empty orbital is 45% on Cd, 38% on S, 10% on Sb and 7% on Ga, counting only what lies within spheres about the atoms, which would miss much of it if it is s-like.", "No self-trapped electron was found. From the likeliest starting structure it spread too far to count as localised in both functionals, even when the forces that it exerts on the atoms were artificially increased. So the trapping energy is given as 0. A large polaron, wider than the cell, isn't ruled out."]}, "run_times": {"this_property": ["Our DFT code, r²SCAN single point, 2 runs (4 atoms): 6 s (108 k-points) and 8 s (392 k-points) on 4 vCPUs (AMD EPYC).", "Our DFT code, r²SCAN single point with band energies, 3 runs (4 atoms, 242 k-points): from 6 s (bands at 12 k-points) to 13 s (bands at 150 k-points) on 4 vCPUs (AMD EPYC), summing to 27 s.", "Our DFT code, r²SCAN DFPT Γ-point phonons, permittivity and Born charges with their ground state (4 atoms, 392 k-points, further k-points of its own for the field's response): 1.7 min on 4 vCPUs (AMD EPYC)."]}}